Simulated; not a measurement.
{"formula": "Tb3Ag3Ga8", "space_group": "Immm", "property": "orbital make-up of the electronic states", "method": {"name": "r²SCAN, with Löwdin's projections of the states", "program": "our DFT code", "known_error": "In our tests on 61 crystals, our DFT code and VASP agreed within 0.05 eV on a centre and 1 point on a share nine times in ten, but another choice of orbitals often changes a share by 10 to 60% of itself, and typically moves a centre by 0.1 eV, or by 0.3 for an early metal's d and 0.7 for a metal's p."}, "notes": ["Our DFT code projects the states on free atoms' orbitals, made orthogonal by Löwdin's method, and our own script averages over energy, so counts and shares are approximate.", "A shell's centre is the mean energy of the middle 80% of its filled states, over all its element's atoms, and its marks are the means around their 10% and 90% points. Its count includes its share of the bonds, so a formally empty shell has one too.", "Energies are from the Fermi level, and states are counted down to −12 eV, or −17 for Tb 5d, Ga 4s and Ga 4p. A shell may have gaps between its marks, so its centre is a mean and needn't be a level. Weight in a distant band can pull a mark far out, and the centre too.", "Densities of states are of both spins, and are converged to about 5%, except beside narrow peaks and in dips. Those at the Fermi level are averaged over about 0.1 eV, so beside a steep edge they take in its tail.", "The rest of the states lies in shells that aren't named, such as most elements' outer s, or in no orbital, as between the atoms. Most metals' empty p shells aren't projected on, so their neighbours' counts and shares take in part of that weight.", "The d shell of Tb is wide enough to take in part of the neighbours' states, so its weight in the filled states and at the Fermi level can be too high.", "The remaining notes are on the crystal's structure and ground state.", "Tb is calculated as trivalent, with its 4f electrons held in the core, so their moment and levels are left out. Its PAW file is pslibrary's, regenerated with an added f projector that was set by agreement with VASP."], "structure": {"cell": {"a": 4.284, "b": 9.491, "c": 12.932}, "sites": [["Tb", "2a", 0, 0, 0], ["Tb", "4i", 0, 0, 0.3012], ["Ag", "2d", 0.5, 0, 0.5], ["Ag", "4h", 0, 0.1974, 0.5], ["Ga", "8l", 0, 0.2806, 0.1432], ["Ga", "8l", 0, 0.369, 0.3407]], "relaxed_in": "r²SCAN", "starting_structure": "a calculated one from the Materials Project"}, "values": {"filled_shells": {"Tb 5d": {"electrons_per_atom": 2.2, "centre_eV": -2.83, "lower_mark_eV": -7.6, "upper_mark_eV": -0.6}, "Ag 4d": {"electrons_per_atom": 9.7, "centre_eV": -5.62, "lower_mark_eV": -6.6, "upper_mark_eV": -4.3}, "Ga 4s": {"electrons_per_atom": 1.0, "centre_eV": -7.28, "lower_mark_eV": -10.2, "upper_mark_eV": -2.7}, "Ga 4p": {"electrons_per_atom": 2.3, "centre_eV": -3.74, "lower_mark_eV": -8.3, "upper_mark_eV": -1.2}}, "states_at_the_fermi_level_per_eV_per_atom": 0.2, "mean_states_per_eV_per_atom_in_ranges_from_the_fermi_level": {"−1.5 to 0 eV": 0.29, "−0.3 to 0 eV": 0.16, "0 to 0.3 eV": 0.31, "0 to 1.5 eV": 0.42}, "shares_at_the_fermi_level_percent": {"Tb 5d": 43, "Ga 4p": 35, "Ga 4s": 8, "Ag 4d": 5, "the rest": 8}, "states_at_the_fermi_level_per_eV_per_atom_of_its_element": {"Tb 5d": 0.41, "Ag 4d": 0.049, "Ga 4s": 0.029, "Ga 4p": 0.12}}, "ground_state": {"method": "r²SCAN", "program": "our DFT code", "energy_above_hull_meV_per_atom": 0, "magnetic_order_without_4f_moments": "none"}, "notes_on_the_results": {"notes": ["Within 1.5 eV of the Fermi level the density of states, per eV and atom and averaged over about 0.1 eV, is highest (0.50) at +0.95 eV. Within 1.5 eV of the Fermi level it is lowest (0.16) at −0.15 eV."]}, "run_times": {"this_property": ["Our DFT code, r²SCAN single point with density of states (14 atoms, 9×9×9 k-mesh, 17×17×17 k-mesh for the density of states): 8.7 min on 16 vCPUs (Intel Xeon)."]}}